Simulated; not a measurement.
{"formula": "Na2AgMgF6", "space_group": "P2_1/c", "property": "refractive index and optical absorption", "method": {"name": "r²SCAN by independent particles, moved to HSE06's gap, without excitons, local fields, phonons or spin–orbit coupling", "program": "dft", "known_error": "We have no test on magnets, and in our tests on 54 other crystals with direct gaps over 1.2 eV, it missed the refractive index measured below the gap by 3% on average."}, "notes": ["The onsets share the error of HSE06's gap. We have no test on such magnets, and in our tests on 44 magnetic insulators of 3d metals HSE06 missed the measured gap by 0.7 eV on average.", "The remaining notes are on the crystal's structure and ground state.", "r²SCAN can choose the wrong magnetic order, or give one to a crystal that really has none."], "caution": "Some of these results are doubtful; see the notes after them.", "values": {"refractive_index_at_long_wavelengths": 1.5, "electronic_permittivity": 2.24, "refractive_index_at_589_nm": 1.52, "refractive_index_at_589_nm_by_polarisation": {"at 56° from c": 1.42, "at 24° from a": 1.57, "along b": 1.57}, "birefringence_at_long_wavelengths": 0.125, "birefringence_at_589_nm": 0.152, "abbe_number": 24, "onset_of_direct_absorption_at_1_per_μm_eV": 3.16, "onset_above_band_gap_eV": 0.01, "onset_of_direct_absorption_at_10_per_μm_eV": 4.47, "direct_absorption_at_589_nm_per_μm": 0, "efficiency_of_an_ideal_solar_cell_0.5_μm_thick_by_direct_absorption_percent": 1.2}, "structure": {"cell": {"a": 5.32, "b": 5.599, "c": 9.914, "beta": 122.31}, "sites": [["Na", "4e", 0.2239, 0.0607, 0.7441], ["Ag", "2a", 0, 0, 0], ["Mg", "2d", 0.5, 0, 0.5], ["F", "4e", 0.1409, 0.1935, 0.4406], ["F", "4e", 0.2304, 0.7102, 0.4191], ["F", "4e", 0.4128, 0.0645, 0.2861]], "relaxed_in": "r²SCAN", "starting_structure": "a calculated one from the Alexandria database"}, "ground_state": {"method": "r²SCAN", "program": "dft", "energy_above_hull_meV_per_atom": 30, "magnetic_order": "antiferromagnetic"}, "notes_on_the_results": {"notes": ["Every transition is moved up by 1.83 eV, which makes the least direct gap 3.15 eV, as in HSE06. That is also its band gap.", "The transition across r²SCAN's least direct gap is forbidden or nearly so: its Kane energy 2|p|²/m is under 0.01 eV. No transition at that point up to 3.0 eV higher has a mean Kane energy of 1 eV.", "Some polarisation reaches 1 per μm at 3.15 eV, and each has done so by 4.12 eV. But they don't all reach it at once until 4.52 eV.", "Up to 10 eV, the mean ε₂, smoothed by 0.1 eV, has peaks of 0.23 at 3.3 eV, 1.1 at 4.8 eV, 1.2 at 5.5 eV and 1.4 at 6.5 eV.", "Sunlight (AM1.5G) offers 1.2 mA/cm² above the band gap of 3.15 eV, of which a film 500 nm thick on a mirror, with no reflection at its front, absorbs 0.5. With only the radiative loss of a perfect absorber with that gap, a film's efficiency would be 1.2%. That is as uncertain as the absorption near the edge.", "The shift exceeds the gap that it corrects, so the strength of the absorption near the edge is uncertain. Where that absorption is strong, the index is uncertain too, even at long wavelengths. In a magnet one shift for all transitions is crude, and those within an ion's own shell, which colour many such crystals, are missing.", "The remaining notes are on the crystal's structure and ground state.", "Without a U, the gap in r²SCAN of a compound with moments on an open d shell can be several times too narrow."]}, "run_times": {"this_property": ["HSE06 single point with band energies (40 atoms, 16 k-points, bands at 6 k-points, spin-polarised): 1.9 min on 32 vCPUs (Intel Xeon).", "r²SCAN single point with independent-particle optics (40 atoms, 96 k-points, 289 bands, k·p interpolation between the k-points, spin-polarised): 7.3 min on 16 vCPUs (Intel Xeon).", "r²SCAN single point with independent-particle optics (40 atoms, 96 k-points, 1 k-point for the optics, 50 empty bands, spin-polarised): 2.3 min on 16 vCPUs (Intel Xeon).", "Together these used 3.6 vCPU-hours."]}}